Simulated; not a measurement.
{"formula": "BaMgGaAl2", "space_group": "Imm2", "property": "orbital make-up of the electronic states", "method": {"name": "r²SCAN, with Löwdin's projections of the states", "program": "our DFT code", "known_error": "In our tests on 61 crystals, our DFT code and VASP agreed within 0.05 eV on a centre and 1 point on a share nine times in ten, but another choice of orbitals often changes a share by 10 to 60% of itself, and typically moves a centre by 0.1 eV, or by 0.3 for an early metal's d and 0.7 for a metal's p."}, "notes": ["Our DFT code projects the states on free atoms' orbitals, made orthogonal by Löwdin's method, and our own script averages over energy, so counts and shares are approximate.", "A shell's centre is the mean energy of the middle 80% of its filled states, over all its element's atoms, and its marks are the means around their 10% and 90% points. Its count includes its share of the bonds, so a formally empty shell has one too.", "Energies are from the Fermi level, and states are counted down to −17 eV. A shell may have gaps between its marks, so its centre is a mean and needn't be a level. Weight in a distant band can pull a mark far out, and the centre too.", "Densities of states are of both spins, and are converged to about 5%, except beside narrow peaks and in dips. Those at the Fermi level are averaged over about 0.1 eV, so beside a steep edge they take in its tail.", "The rest of the states lies in shells that aren't named, such as most elements' outer s, or in no orbital, as between the atoms. Most metals' empty p shells aren't projected on, so their neighbours' counts and shares take in part of that weight.", "The empty d shell of Ba is projected on for the shares, and not for the counts.", "The d shell of Ba is wide enough to take in part of the neighbours' states, so its weight at the Fermi level can be too high.", "These states are calculated without spin–orbit coupling, which would split Ba 5p."], "structure": {"cell": {"a": 4.572, "b": 4.595, "c": 11.647}, "sites": [["Ba", "2a", 0, 0, 0], ["Mg", "2b", 0, 0.5, 0.2551], ["Ga", "2a", 0, 0, 0.3864], ["Al", "2a", 0, 0, 0.6142], ["Al", "2b", 0, 0.5, 0.7521]], "relaxed_in": "r²SCAN", "starting_structure": "a calculated one from the Alexandria database"}, "values": {"filled_shells": {"Ba 5p": {"electrons_per_atom": 5.9, "centre_eV": -13.42, "lower_mark_eV": -13.5, "upper_mark_eV": -12.5}, "Ga 4s": {"electrons_per_atom": 1.3, "centre_eV": -6.34, "lower_mark_eV": -7.9, "upper_mark_eV": -2.7}, "Ga 4p": {"electrons_per_atom": 2.9, "centre_eV": -2.06, "lower_mark_eV": -5.7, "upper_mark_eV": -0.4}, "Al 3p": {"electrons_per_atom": 2.6, "centre_eV": -2.38, "lower_mark_eV": -6.6, "upper_mark_eV": -0.5}}, "states_at_the_fermi_level_per_eV_per_atom": 0.36, "mean_states_per_eV_per_atom_in_ranges_from_the_fermi_level": {"−1.5 to 0 eV": 0.53, "−0.3 to 0 eV": 0.4, "0 to 0.3 eV": 0.28, "0 to 1.5 eV": 0.35}, "shares_at_the_fermi_level_percent": {"Al 3p": 35, "Ba 5d": 29, "Ga 4p": 23, "Ga 4s": 1, "the rest": 12}, "states_at_the_fermi_level_per_eV_per_atom_of_its_element": {"Ba 5d": 0.53, "Ga 4s": 0.019, "Ga 4p": 0.41, "Al 3p": 0.32}}, "ground_state": {"method": "r²SCAN", "program": "our DFT code", "energy_above_hull_meV_per_atom": 4, "magnetic_order": "none"}, "notes_on_the_results": {"notes": ["Within 1.5 eV of the Fermi level the density of states, per eV and atom and averaged over about 0.1 eV, is highest (0.83) at −0.85 eV. It stays above half of that from −1.78 to −0.38 eV, which reaches beyond those 1.5 eV. Within 1.5 eV of the Fermi level it is lowest (0.18) at +0.35 eV."]}, "run_times": {"this_property": ["Our DFT code, r²SCAN single point with density of states, 2 runs (5 atoms, 8×8×8 k-mesh, 16×16×16 k-mesh for the density of states): 22 to 28 s each on 16 vCPUs (AMD EPYC).", "Of these, the runs added for the analysis of the shells (methods run: r²SCAN) used 5.9 vCPU-minutes.", "Of these, the runs added for the analysis of the Fermi level (methods run: r²SCAN) used 7.5 vCPU-minutes.", "A calculation may also rest on runs that weren't added for it."]}}